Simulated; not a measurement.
{"material": "amorphous In₅Se₅₅Te₄₀", "family": "selector and phase-change alloys", "design": {"base": "Se", "second": "In", "second_percent": 5, "third": "Te", "third_percent": 40, "fourth": null, "fourth_percent": 0}, "nominal_atomic_percent": {"In": 5.0, "Se": 55.0, "Te": 40.0}, "method": "One cell of this glass. A learned potential (a NEP) made a melt of about 100 atoms at 1400 K. The DFT code then cooled it on r²SCAN+rVV10's own forces, from 1200 to 300 K at 14 K/ps under 0.3 GPa, at Γ, with large-core PAW datasets, a cutoff of 300 eV, a smearing of 0.15 eV, steps of 10 fs and a loose convergence of the electrons. It then relaxed the atoms and the volume at 0 K, with its usual datasets. One cell's values scatter about the glass's. The load was chosen to bring six trial glasses near their measured densities when a learned potential cooled them. So fast a quench leaves more disorder than a real glass has, and the composition may really crystallise or unmix. The DFT code calculated the cells in r²SCAN+rVV10 at Γ, without spin. A cell counts as relaxed if no force is over 0.15 eV/Å. A learned potential proposes how the ions follow a strain or a field, and directions in which it slides are pinned. That can leave one cell's modulus a fifth too high. The moduli are Voigt's averages, an upper bound. Neighbours are counted within 0.4 Å of the sum of their covalent radii but not across four-membered rings, and their means are over the atoms. The mean bond length averages each kind of bond's median. The formation energy is from the elements' crystals, in the same build and at the same cutoff but on their own k-meshes, with no correction. The electrons' responses are plain r²SCAN's. ε∞ and the Born charges are by perturbation theory, on a shifted 2×2×2 mesh. The spectrum is the DFT code's, of independent electrons on a 2×2×2 mesh, with the empty bands raised by HSE06's shift. Tauc's line is fitted where α is 100,000 to 400,000 per cm. The index is at 1550 nm, from that spectrum alone. The index leaves out the defects' absorption, below the Tauc gap or under 0.25 eV in r²SCAN. From that cut up to the foot of the range of Tauc's fit, or to 0.2 eV above the cut if that is higher, ε₂ is capped by a curve of Tauc's form, (1 − cut/E)², which is scaled to meet the spectrum there, so that ε₂ falls to zero with no step. That shape is a choice. The cut, and the share of ε₂ that the cap keeps, are the whole glass's. A nearly gapless cell's index can be a fifth from the others'. In plain r²SCAN this cell's gap is 0.93 eV at Γ, but 0.65 eV on the spectrum's mesh, so a gap at Γ overstates its band gap.", "check_against_measurements": "None of these values has been checked against measurements.", "atoms_in_the_cell": {"In": 6, "Se": 55, "Te": 40}, "density_g_per_cm3": 5.09, "youngs_modulus_gpa": null, "mean_coordination": 2.297, "mean_bond_length_angstrom": 2.6, "formation_energy_ev_per_atom": 0.0, "static_dielectric_constant": 18.422, "refractive_index": 3.561, "tauc_gap_ev": 0.933, "bulk_modulus_gpa": null, "shear_modulus_gpa": null, "electronic_dielectric_constant": 11.788, "hse06_gap_between_levels_at_gamma_ev": 1.337, "failures": [], "structure_relaxed_by_dft": {"cubic_cell_side_angstrom": 14.898, "positions_angstrom": {"In": [[14.516, 13.818, 5.159], [3.75, 14.684, 7.801], [2.23, 11.612, 3.101], [4.174, 10.977, 7.402], [0.114, 14.662, 12.841], [9.756, 3.162, 0.422]], "Se": [[12.172, 5.926, 9.19], [5.522, 1.03, 0.191], [10.824, 0.688, 12.962], [9.268, 11.866, 13.64], [9.969, 6.757, 8.57], [5.986, 9.891, 8.934], [1.672, 10.66, 14.421], [5.791, 9.306, 4.966], [14.548, 6.696, 2.725], [5.151, 5.048, 1.748], [13.171, 13.606, 2.91], [3.433, 2.071, 1.169], [1.698, 4.485, 5.361], [0.38, 11.803, 1.154], [5.68, 0.529, 9.351], [12.362, 5.306, 5.762], [1.276, 6.88, 10.586], [3.629, 9.508, 2.44], [8.752, 12.047, 1.039], [1.275, 11.829, 5.503], [0.753, 7.873, 6.978], [8.591, 9.312, 10.837], [2.485, 12.495, 8.774], [9.349, 0.644, 14.825], [5.236, 11.892, 14.647], [6.495, 7.134, 4.554], [9.948, 8.746, 7.421], [14.505, 0.94, 10.6], [4.584, 3.754, 8.746], [1.937, 1.62, 7.651], [9.666, 14.091, 9.572], [14.714, 1.376, 0.056], [3.886, 9.088, 12.402], [9.896, 10.394, 9.248], [12.288, 3.846, 0.456], [13.171, 14.617, 7.349], [12.218, 11.307, 5.536], [11.267, 9.649, 2.208], [2.212, 8.72, 0.722], [12.275, 13.053, 11.095], [10.821, 2.645, 7.971], [2.639, 3.306, 14.302], [2.588, 14.222, 13.609], [9.124, 3.999, 2.797], [11.045, 10.367, 13.508], [3.965, 13.463, 2.337], [12.356, 7.432, 14.68], [8.467, 11.426, 5.282], [3.595, 8.928, 5.857], [9.071, 4.326, 13.042], [13.719, 12.447, 12.872], [11.117, 3.989, 9.953], [6.059, 2.019, 3.301], [3.315, 12.745, 11.029], [1.424, 0.747, 4.427]], "Te": [[5.645, 2.504, 5.746], [1.258, 6.201, 13.247], [7.949, 3.872, 6.379], [5.782, 13.253, 10.823], [13.391, 6.452, 12.694], [4.286, 8.25, 9.864], [12.497, 3.688, 12.831], [12.865, 1.06, 1.829], [1.699, 2.313, 10.108], [6.078, 7.382, 0.848], [12.906, 2.851, 6.532], [6.599, 4.296, 13.723], [9.301, 8.484, 3.464], [6.902, 6.409, 7.075], [10.526, 12.663, 4.199], [1.003, 5.398, 7.819], [13.059, 9.382, 9.931], [13.328, 12.118, 8.96], [0.835, 9.399, 10.509], [12.357, 5.459, 3.233], [0.149, 2.934, 4.052], [9.863, 1.881, 4.059], [6.733, 4.593, 9.841], [10.181, 8.134, 12.533], [5.607, 6.275, 11.767], [5.525, 1.861, 12.769], [1.919, 14.546, 1.162], [9.284, 1.302, 10.991], [5.091, 13.146, 5.726], [8.743, 6.988, 1.165], [13.247, 8.537, 7.113], [7.87, 0.216, 3.098], [6.582, 10.75, 1.582], [7.588, 13.034, 7.108], [13.182, 9.501, 3.824], [2.978, 5.719, 2.815], [0.909, 4.919, 1.093], [10.497, 14.27, 7.072], [4.013, 5.992, 7.401], [6.054, 10.463, 12.706]]}}, "notes_on_the_results": {"why_null": "Values of youngs_modulus_gpa, bulk_modulus_gpa and shear_modulus_gpa that aren't known to be sound are left out."}, "run_times": ["melt and quench on a learned NEP in LAMMPS, and an anneal on PET-MAD-S 1.6, of which only 4 hot melts are used here, 6 runs (99 to 101 atoms): 825 to 1,282 s each on 4 vCPUs (AMD EPYC).", "r²SCAN+rVV10 dynamics in the DFT code, for one of a quench's four stages, 16 runs (99 to 101 atoms): 184 to 269 s each on one H100.", "r²SCAN+rVV10 relaxation, 4 runs (99 to 101 atoms): 126 to 259 s each on 8 vCPUs (AMD EPYC).", "r²SCAN optical spectrum and HSE06 levels in the DFT code, 4 runs (99 to 101 atoms): 155 to 261 s each on 16 vCPUs (AMD EPYC).", "r²SCAN+rVV10 elastic constants in the DFT code, with the ions' moves proposed by the learned potential PET-MAD-S 1.6, 4 runs (99 to 101 atoms): 365 to 943 s each on 16 vCPUs (Intel Xeon).", "r²SCAN response to a field in the DFT code, 2 runs (101 atoms): 22 to 32 s each on one H100.", "r²SCAN+rVV10 force constants in the DFT code, along moves proposed by the learned potential PET-MAD-S 1.6, 2 runs (101 atoms): 170 to 185 s each on 16 vCPUs (AMD EPYC, Intel Xeon)."]}